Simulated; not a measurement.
{"material": "amorphous SiO₂/largely crystalline HfO₂ with an oxide layer of 50% Ge and 50% La", "family": "dipole layers between amorphous silica and largely crystalline hafnia", "design": {"dopant": "Ge", "codopant": "La", "share": 50}, "added_cations_1e14_per_cm2": {"Ge": 3.63, "La": 3.63}, "method": "Learned potentials made this structure. NEP89 quenched the two films, and PET-MAD relaxed them, and then, with every mass set to 25 u, melted the middle of the stack at 5000 K, held it at 3200 K for 4.5 ps, cooled it to 1400 K in 9 ps and then to 100 K, and relaxed it. r²SCAN at 500 eV (PAW, Γ point, dipole correction) then relaxed it for up to 12 steps, towards 0.12 eV/Å. Atoms tagged 0 stayed where the potentials put them, and those tagged 2 moved as one body. The undoped stacks' and crystalline oxides' values were calculated beforehand in the DFT code, with the same PAW files. A threshold shift is the vacuum step of a blank, which is the same stack with a layer of HfO₂, less this stack's.", "check_against_measurements": "This method missed its check: for six elements, differences between mean shifts were 0.32 V off, where 0.25 was allowed and predicting no change gives 0.44. That supports a large change's direction, and not its size. The other quantities are unchecked. No measured shift was compared for Ge.", "limits": "There is no silicon channel, gate metal or fixed charge, and the layer was put at the interface by hand. The potentials have no explicit long-range electrostatics. PET-MAD's energies favour large dipoles more than r²SCAN's do, so it probably exaggerates differences between layers. The slab's free faces can set its gap. The melt's height is fixed by an assumed volume for each oxide, which the added thickness mostly repeats.", "note": "This is one small glass. Its step scatters from glass to glass by 0.6 to 1.2 V, depending on the layer, so only the mean of many is a prediction. A state's shares are as the DFT code divides it among the atoms, and another division would give other shares.", "zero_of_the_shifts": "The blank only adds HfO₂ to HfO₂, which should shift nothing, yet its vacuum step lies 0.26 ± 0.05 V from that of the stack with no layer, for an unknown cause. So the zero of these shifts is unsure by about that much, and those from the blank were mostly more negative than the measured ones.", "threshold_shift_of_all_cells_V": {"mean": -0.325, "standard_error": 0.071, "cells": 128, "mean_from_the_stack_with_no_layer": -0.06}, "r2SCAN": {"vacuum_step_hafnia_less_silica_eV": -0.821, "slab_gap_eV": 3.859, "highest_filled_state_shares": {"Si": 0.0, "O": 0.95, "Hf": 0.04, "La": 0.0, "Ge": 0.01}, "lowest_empty_state_shares": {"Si": 0.03, "O": 0.49, "Hf": 0.06, "La": 0.3, "Ge": 0.13}, "threshold_shift_V": -0.974, "largest_force_left_eV_per_angstrom": 0.141, "dopants": {"Ge": {"effective_coordination_number": 3.96, "oxygen_bond_angstrom": 1.748, "share_of_its_oxygens_on_Si": 0.36, "share_of_its_oxygens_on_Hf": 0.36}, "La": {"effective_coordination_number": 4.75, "oxygen_bond_angstrom": 2.401, "share_of_its_oxygens_on_Si": 0.6, "share_of_its_oxygens_on_Hf": 0.2}}, "Si_O_Si_bridges": 41, "oxygens_on_one_Si": 14, "O_O_bonds": 0}, "structure_from_the_learned_potentials": {"cell_angstrom": [10.5, 10.5, 29.0], "elements": "Si O O Si O O Si O O O O O O O O O O O Si Si O Si O O O O Si Si O O Si O O Si Si O Si O Si Si O O O O Si Si O O O O O O O Si Si O O O Si Si Si O O Si O O O Si O O O Si O O O O Hf O O O O Hf O O O O Hf O O O O O O Hf O Hf O O Hf O O O O Hf Hf Hf Hf Hf O Hf Hf Hf Hf O Hf Hf Hf O Hf O O O O Hf O Hf O O O O O O O O O O Hf O O Hf O Hf O O La O O O Ge O O O Ge La O O La O O O O Ge O La Ge O", "tags": "0010011010001101100100001001101110110010011110000110110111001001011101011112112111121122221212222122122211212111212211221112211122121222112221121111111111111111111111", "positions_angstrom": [[9.808, 4.388, 5.907], [6.827, 3.411, 7.701], [9.801, 6.622, 12.03], [0.954, 9.727, 6.354], [6.502, 7.398, 5.358], [4.931, 6.897, 9.794], [2.888, 4.422, 9.02], [2.878, 5.903, 8.263], [8.646, 7.529, 9.699], [0.759, 0.532, 5.369], [5.803, 4.938, 5.91], [9.678, 7.114, 7.362], [5.137, 6.033, 12.275], [4.404, 1.248, 11.638], [9.866, 4.404, 7.522], [2.993, 8.375, 9.051], [7.781, 1.614, 11.648], [4.779, 7.23, 7.195], [6.358, 0.833, 6.342], [8.028, 1.73, 10.057], [8.28, 4.0, 5.513], [10.03, 7.358, 5.799], [0.396, 3.266, 5.414], [7.738, 0.859, 7.241], [6.151, 4.324, 10.246], [0.888, 8.255, 5.673], [6.811, 3.658, 6.104], [9.696, 7.844, 10.94], [2.394, 10.056, 11.133], [4.859, 0.7, 7.058], [10.245, 3.894, 9.006], [3.112, 7.643, 11.562], [7.519, 2.824, 14.251], [3.263, 0.778, 7.493], [5.861, 3.398, 8.978], [3.107, 4.478, 10.662], [3.914, 7.117, 8.538], [10.159, 9.804, 7.376], [6.59, 8.541, 15.325], [6.037, 6.415, 6.554], [4.265, 3.652, 8.52], [3.318, 3.543, 13.121], [6.436, 1.935, 9.58], [1.408, 3.719, 8.864], [4.743, 7.341, 11.347], [0.844, 1.93, 6.219], [7.196, 6.24, 7.712], [6.655, 10.052, 5.361], [10.175, 5.834, 5.232], [2.003, 2.166, 11.244], [10.076, 4.89, 10.291], [2.39, 1.992, 6.782], [0.709, 8.116, 10.373], [3.082, 1.004, 10.744], [7.415, 8.677, 5.756], [9.128, 9.069, 11.773], [9.094, 2.841, 9.522], [3.224, 0.981, 9.116], [9.21, 0.554, 7.888], [8.287, 7.394, 8.13], [2.315, 3.654, 11.828], [6.299, 2.237, 5.498], [8.869, 8.301, 5.111], [2.251, 8.548, 10.496], [10.222, 1.77, 7.419], [9.162, 4.283, 13.023], [8.13, 9.028, 15.185], [9.076, 3.449, 14.47], [7.6, 8.695, 7.398], [8.787, 0.394, 9.45], [2.43, 9.941, 7.022], [10.103, 5.048, 11.92], [9.523, 2.543, 18.926], [5.78, 9.687, 14.473], [4.458, 5.51, 18.127], [6.277, 9.015, 23.878], [6.078, 4.196, 18.581], [2.856, 9.268, 16.158], [2.778, 9.018, 23.88], [2.342, 1.416, 14.9], [9.853, 7.902, 20.089], [0.667, 1.371, 16.087], [3.1, 4.105, 16.018], [4.523, 6.612, 21.875], [9.855, 5.33, 20.0], [10.188, 10.203, 16.336], [4.522, 2.614, 23.451], [9.775, 6.576, 23.836], [1.025, 9.337, 22.066], [2.775, 3.763, 23.889], [6.574, 3.176, 16.926], [6.273, 1.322, 23.822], [4.249, 3.018, 18.622], [2.776, 10.452, 22.346], [1.017, 1.367, 21.866], [6.277, 10.453, 22.349], [4.521, 1.362, 21.866], [6.15, 5.364, 20.255], [9.776, 10.456, 22.352], [9.777, 9.02, 23.884], [6.491, 2.595, 19.728], [4.526, 9.335, 22.06], [8.025, 1.366, 21.87], [4.527, 7.868, 23.456], [0.894, 1.467, 19.722], [8.08, 1.247, 19.652], [1.023, 2.614, 23.456], [2.614, 4.116, 18.158], [6.27, 3.763, 23.879], [0.889, 6.742, 19.757], [8.296, 6.841, 19.556], [9.77, 4.27, 17.862], [8.028, 7.869, 23.457], [4.202, 8.481, 19.052], [6.273, 5.203, 22.355], [2.774, 5.204, 22.362], [4.616, 6.704, 19.782], [8.628, 7.847, 17.723], [1.026, 7.871, 23.461], [9.773, 1.324, 23.827], [6.53, 7.806, 19.672], [2.776, 0.376, 20.134], [4.643, 0.286, 18.111], [9.775, 5.206, 22.363], [8.028, 6.615, 21.874], [2.832, 9.692, 18.132], [9.786, 0.31, 20.268], [6.219, 0.111, 20.258], [8.026, 4.089, 22.069], [8.029, 9.337, 22.064], [2.774, 5.743, 20.141], [2.776, 6.576, 23.832], [7.667, 0.126, 18.123], [2.771, 1.321, 23.817], [1.024, 4.09, 22.074], [6.278, 6.573, 23.827], [6.166, 9.368, 18.456], [0.095, 7.557, 15.651], [4.521, 4.086, 22.064], [8.023, 2.617, 23.456], [9.773, 3.766, 23.888], [4.665, 1.435, 19.762], [1.805, 3.183, 19.661], [1.021, 6.617, 21.878], [3.608, 9.696, 14.046], [5.524, 8.644, 11.854], [1.072, 4.508, 12.36], [7.926, 5.133, 18.288], [6.187, 3.221, 15.311], [0.988, 5.51, 17.974], [1.487, 0.712, 17.952], [5.529, 4.622, 14.435], [3.294, 2.9, 14.797], [7.357, 9.954, 12.584], [10.066, 2.189, 14.604], [1.682, 8.052, 18.395], [5.816, 3.173, 12.085], [0.888, 3.105, 17.101], [6.605, 7.145, 14.471], [4.908, 2.117, 14.767], [3.775, 7.2, 14.487], [5.169, 6.29, 14.02], [5.922, 8.384, 16.748], [2.07, 6.956, 16.237], [9.428, 8.627, 16.375], [9.167, 4.271, 15.867]]}, "structure_after_r2SCAN": {"cell_angstrom": [10.5, 10.5, 29.0], "elements": "Si O O Si O O Si O O O O O O O O O O O Si Si O Si O O O O Si Si O O Si O O Si Si O Si O Si Si O O O O Si Si O O O O O O O Si Si O O O Si Si Si O O Si O O O Si O O O Si O O O O Hf O O O O Hf O O O O Hf O O O O O O Hf O Hf O O Hf O O O O Hf Hf Hf Hf Hf O Hf Hf Hf Hf O Hf Hf Hf O Hf O O O O Hf O Hf O O O O O O O O O O Hf O O Hf O Hf O O La O O O Ge O O O Ge La O O La O O O O Ge O La Ge O", "tags": "0010011010001101100100001001101110110010011110000110110111001001011101011112112111121122221212222122122211212111212211221112211122121222112221121111111111111111111111", "positions_angstrom": [[9.808, 4.388, 5.907], [6.827, 3.411, 7.701], [9.926, 6.696, 11.973], [0.954, 9.727, 6.354], [6.502, 7.398, 5.358], [4.914, 6.847, 9.775], [2.89, 4.425, 8.999], [2.878, 5.903, 8.263], [8.644, 7.556, 9.695], [0.759, 0.532, 5.369], [5.803, 4.938, 5.91], [9.678, 7.114, 7.362], [5.102, 6.04, 12.251], [4.408, 1.242, 11.635], [9.866, 4.404, 7.522], [3.029, 8.407, 9.014], [7.789, 1.654, 11.63], [4.779, 7.23, 7.195], [6.358, 0.833, 6.342], [8.044, 1.781, 10.052], [8.28, 4.0, 5.513], [10.03, 7.358, 5.799], [0.396, 3.266, 5.414], [7.738, 0.859, 7.241], [6.171, 4.355, 10.218], [0.888, 8.255, 5.673], [6.811, 3.658, 6.104], [9.724, 7.916, 10.901], [2.404, 10.081, 11.1], [4.859, 0.7, 7.058], [10.283, 3.906, 8.986], [3.048, 7.634, 11.498], [7.518, 2.894, 14.073], [3.263, 0.778, 7.493], [5.862, 3.408, 8.977], [3.091, 4.529, 10.627], [3.914, 7.117, 8.538], [10.159, 9.804, 7.376], [6.38, 8.762, 15.124], [6.037, 6.415, 6.554], [4.265, 3.652, 8.52], [3.389, 3.642, 13.054], [6.448, 1.95, 9.567], [1.432, 3.689, 8.82], [4.692, 7.317, 11.312], [0.844, 1.93, 6.219], [7.196, 6.24, 7.712], [6.655, 10.052, 5.361], [10.175, 5.834, 5.232], [2.031, 2.207, 11.223], [10.163, 4.984, 10.194], [2.39, 1.992, 6.782], [0.701, 8.216, 10.257], [3.097, 1.042, 10.727], [7.415, 8.677, 5.756], [9.175, 9.13, 11.75], [9.133, 2.884, 9.553], [3.233, 0.999, 9.105], [9.21, 0.554, 7.888], [8.287, 7.394, 8.13], [2.338, 3.702, 11.808], [6.299, 2.237, 5.498], [8.869, 8.301, 5.111], [2.247, 8.582, 10.43], [10.222, 1.77, 7.419], [9.101, 4.333, 12.776], [7.902, 9.326, 15.006], [9.087, 3.505, 14.225], [7.6, 8.695, 7.398], [8.791, 0.434, 9.449], [2.43, 9.941, 7.022], [10.149, 5.114, 11.814], [9.551, 2.721, 18.73], [5.614, 9.87, 14.198], [4.611, 5.65, 17.877], [6.34, 9.133, 23.568], [6.176, 4.317, 18.348], [2.647, 9.377, 15.787], [2.842, 9.136, 23.57], [2.39, 1.524, 14.685], [9.874, 8.012, 19.562], [0.671, 1.45, 15.821], [3.05, 4.248, 15.887], [4.586, 6.731, 21.565], [9.888, 5.455, 19.792], [9.993, 10.439, 16.197], [4.585, 2.733, 23.141], [9.838, 6.694, 23.526], [1.088, 9.455, 21.756], [2.838, 3.881, 23.579], [6.863, 3.211, 16.807], [6.336, 1.44, 23.512], [4.362, 3.158, 18.309], [2.839, 10.57, 22.036], [1.081, 1.485, 21.556], [6.34, 10.571, 22.039], [4.584, 1.48, 21.556], [6.292, 5.528, 19.969], [9.84, 10.575, 22.042], [9.84, 9.138, 23.574], [6.522, 2.742, 19.529], [4.589, 9.453, 21.75], [8.089, 1.484, 21.56], [4.59, 7.987, 23.146], [0.968, 1.554, 19.402], [8.131, 1.418, 19.367], [1.086, 2.733, 23.146], [2.783, 4.374, 18.026], [6.333, 3.882, 23.569], [0.919, 6.846, 19.45], [8.257, 6.92, 19.342], [9.8, 4.358, 17.563], [8.091, 7.987, 23.147], [4.269, 8.646, 18.824], [6.337, 5.321, 22.045], [2.837, 5.322, 22.052], [4.703, 6.887, 19.499], [8.129, 8.306, 17.582], [1.089, 7.989, 23.151], [9.836, 1.442, 23.517], [6.532, 7.963, 19.549], [2.831, 0.476, 19.828], [4.689, 0.414, 17.79], [9.838, 5.324, 22.053], [8.092, 6.733, 21.564], [2.934, 9.78, 17.757], [9.838, 0.424, 19.95], [6.273, 0.226, 19.95], [8.089, 4.207, 21.759], [8.092, 9.456, 21.754], [2.845, 5.805, 19.793], [2.839, 6.694, 23.522], [7.637, 0.415, 17.797], [2.834, 1.44, 23.507], [1.088, 4.208, 21.764], [6.342, 6.691, 23.517], [6.313, 9.47, 18.194], [-0.308, 7.707, 15.682], [4.584, 4.204, 21.754], [8.087, 2.735, 23.146], [9.836, 3.884, 23.578], [4.714, 1.532, 19.435], [1.917, 3.257, 19.348], [1.084, 6.736, 21.568], [3.484, 9.773, 13.686], [5.432, 8.664, 11.731], [1.08, 4.538, 12.339], [7.996, 5.358, 17.98], [6.287, 3.301, 15.247], [0.994, 5.59, 17.705], [1.553, 0.764, 17.644], [5.611, 4.745, 14.462], [3.339, 3.002, 14.734], [7.294, 9.975, 12.434], [10.097, 2.265, 14.296], [1.819, 8.097, 18.088], [5.845, 3.262, 12.094], [0.769, 3.126, 16.806], [6.517, 7.348, 14.314], [4.957, 2.259, 14.751], [3.684, 7.229, 14.357], [5.126, 6.361, 13.994], [5.631, 8.609, 16.5], [1.76, 7.112, 15.897], [9.131, 8.944, 16.272], [9.198, 4.398, 15.564]]}, "run_times": ["melt and quench of 2 cells with the learned potential PET-MAD, 64 runs (166 atoms): 2,904 to 7,029 s each on 4 vCPUs (AMD EPYC, Intel Xeon).", "r²SCAN relaxation, 128 runs (166 atoms): 100 to 1,535 s each on 16 vCPUs (AMD EPYC, Intel Xeon).", "HSE06 single point, 4 runs (166 atoms): 404 to 807 s each on 16 vCPUs (AMD EPYC, Intel Xeon)."]}